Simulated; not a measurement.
{"formula": "NiTh6Cl15", "space_group": "Im-3m", "property": "electric field gradients and quadrupole couplings", "method": {"name": "r²SCAN+rVV10", "program": "our DFT code", "known_error": "In our tests on 74 crystals, none a known magnet or with a U, 83 quadrupole couplings lay typically 10% from the measured ones, but small ones can be far off, and in four salts with nearly degenerate d orbitals Fe's Mössbauer splittings were mostly 1.6 to 3 times too large."}, "notes": ["The gradients are for atoms at rest. Vzz is the tensor's principal value of largest size. A coupling is the size of eQVzz/h, for the isotope's tabulated quadrupole moment Q (Stone, IAEA, INDC(NDS)-0833, 2021). A site's number counts its element's sites in the structure's order.", "Spin–orbit coupling is left out, which can move the gradients at and beside Th. In our tests it moved some heavy elements' by next to nothing, and Bi's in Bi₂Se₃ by over half.", "The gradient at Ni is less sure than the known error says. In our repeats of gradients over 0.3 × 10²¹ V/m² that passed our other checks, our DFT code's and VASP's sizes differed by over a quarter at 17 of 48 sites of Ni and 12 of 44 of Ir, against 4% of all others.", "We haven't compared a gradient at Th with measurement, so the known error doesn't cover it.", "The remaining notes are on the crystal's structure and ground state.", "Without a U, r²SCAN+rVV10 can turn an insulating oxide or halide with moments into a metal.", "r²SCAN+rVV10 can give a metal moments that are too large, or that the real one lacks, and can choose the wrong order."], "caution": "Some of these results are doubtful; see the notes after them.", "structure": {"cell": {"a": 11.121}, "sites": [["Ni", "2a", 0, 0, 0], ["Th", "12e", 0.2475, 0, 0], ["Cl", "6b", 0, 0.5, 0.5], ["Cl", "24h", 0, 0.251, 0.251]], "relaxed_in": "r²SCAN+rVV10", "starting_structure": "a calculated one from the Alexandria database"}, "values": {"sites": {"Ni": {"Vzz_1e21_V_per_m2": 4.1, "asymmetry": 0.08, "isotope": "61Ni", "quadrupole_coupling_size_MHz": 16.1, "highest_NQR_line_MHz": 8.04}, "Th": {"Vzz_1e21_V_per_m2": -17.7, "asymmetry": 0.1, "isotope": "229Th", "quadrupole_coupling_size_MHz": 1329, "highest_NQR_line_MHz": 398}, "Cl1": {"Vzz_1e21_V_per_m2": 5.6, "asymmetry": 0.11, "Vzz_axis": "along ⟨100⟩ (towards a neighbouring Th)", "isotope": "35Cl", "quadrupole_coupling_size_MHz": 11.1, "highest_NQR_line_MHz": 5.55}, "Cl2": {"Vzz_1e21_V_per_m2": -2.75, "asymmetry": 0.4, "Vzz_axis": "along ⟨100⟩", "isotope": "35Cl", "quadrupole_coupling_size_MHz": 5.44, "highest_NQR_line_MHz": 2.79}}}, "ground_state": {"method": "r²SCAN+rVV10", "program": "our DFT code", "energy_above_hull_meV_per_atom": 44, "magnetic_order": "ferromagnetic", "kind_of_order_is_decided_in_this_method": false}, "notes_on_the_results": {"notes": ["By Löwdin's projections, Cl1's p orbital along the axis of Vzz holds 1.71 electrons, and the two across it 1.86 each on average; Cl2's p orbital along the axis of Vzz holds 1.84 electrons, and the two across it 1.76 each on average. These counts move charge from anions to cations, so they compare only between sites with like neighbours, and to about 0.03 electron. In our tests an imbalance of under 0.2 electron followed the gradient poorly.", "At Ni and Th, a coarser mesh of k-points may change the gradient by up to a quarter, or by 0.04 × 10²¹ V/m² where it is small.", "The gradients are those of the magnetic state, whose order, uneven filling of the orbitals or slight distortion can give a site a gradient or an asymmetry that the structure's symmetry forbids. Where it makes a site's atoms differ, the largest is given. Vzz runs from −2.75 to −2.53 at Cl2. An NQR line leaves out the hyperfine field of that order, which would split it.", "The remaining notes are on the crystal's structure and ground state.", "The magnetic order is undecided, since the lowest states are too close to rank with confidence.", "A distortion to a lower symmetry strains the crystal by up to 0.5% and shifts atoms by up to 0.06 Å, which is averaged out in the structure that is given.", "The ground state's Fermi level lies about 0.3 eV above a gap of about 0.4 eV, with 1 electron between them for every 22 atoms."]}, "run_times": {"this_property": ["Our DFT code, r²SCAN+rVV10 single point with electric field gradients, 2 runs (44 atoms, spin-polarised): 3.9 min (48 k-points) and 4.9 min (96 k-points) on 16 vCPUs (Intel Xeon).", "Our DFT code, r²SCAN+rVV10 single point (44 atoms, 108 k-points, spin-polarised): 3.4 min on 16 vCPUs (AMD EPYC).", "Together these used 3.2 vCPU-hours."]}}